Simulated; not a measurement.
{"formula": "Cu3CdTi4O12", "space_group": "Im-3", "property": "relaxed structure and ground state", "method": {"name": "LDA", "program": "dft", "in_general": "The crystal is relaxed with density functional theory in a plane-wave PAW code, using LDA, the local density approximation, with spin. DFT starts from a learned potential's guess (PET-MAD or PET-OMat) where that lies near the starting structure, and from the starting structure too where the guess goes far. A few collinear magnetic orders are tried wherever a moment survives, and the relaxation keeps the starting symmetry unless such an order lowers it. All this is at 0 K, for perfectly ordered crystals, without zero-point energy, spin–orbit coupling, a Hubbard U or long-range dispersion forces.", "caveats": ["Its PAW files were made for PBE, and in tests two programs' LDA formation energies typically differed by 0.01 eV per atom, and by 0.02 in oxides."]}, "structure": {"cell": {"a": 7.289}, "sites": [["Cu", "6b", 0, 0.5, 0.5], ["Cd", "2a", 0, 0, 0], ["Ti", "8c", 0.25, 0.25, 0.25], ["O", "24g", 0, 0.1759, 0.306]], "relaxed_in": "LDA", "starting_structure": "a measured one from the Crystallography Open Database", "before_relaxation": {"space_group": "Im-3", "cell": {"a": 7.39}, "sites": [["Cu", "6b", 0, 0.5, 0.5], ["Cd", "2a", 0, 0, 0], ["Ti", "8c", 0.25, 0.25, 0.25], ["O", "24g", 0, 0.173, 0.306]]}}, "values": {"volume_Å3_per_atom": 9.68, "density_g_per_cm3": 5.89, "formation_energy_eV_per_atom": -2.364, "band_gap_eV": 0.19, "least_direct_gap_eV": 0.28, "magnetic_order": "antiferromagnetic", "net_spin_moment_μB_per_formula_unit": 0.0, "largest_atomic_spin_moment_μB": 0.49}, "measured": ["Measured at an unlisted temperature: a = 7.390 Å (Izvestiya Akademii Nauk SSSR, Neorganicheskie Materialy 27, 1991, 1991; COD 1536897). The relaxed volume is 4.0% smaller. In the measured cell, the relaxed fractional coordinates put every atom within 0.03 Å of its measured place."], "notes_on_the_results": {"notes": ["Relaxed Cu₃CdTi₄O₁₂: space group Im-3, 20 atoms in the primitive cell, 9.68 Å³ per atom, 5.89 g/cm³", "Neighbours: Cu has 8 O (4 at 1.91 and 4 at 2.75 Å) [CuO₄ square, angles 84 to 96°; 4 more O at 3.25 Å]. Cd has 12 O at 2.57 Å [CdO₁₂ icosahedron]. Ti has 6 O at 1.94 Å [TiO₆ octahedron]. O has 2 Cu at 1.91 and 2.75 Å, 2 Ti at 1.94 Å and 1 Cd at 2.57 Å. The shortest Cu–Ti distance is 3.16 Å, Cd–Ti 3.16 Å, Cu–Cu 3.64 Å, Cu–Cd 3.64 Å and Ti–Ti 3.64 Å.", "Formation energy: −2.364 eV per atom, from fcc Cu (space group Fm-3m), hcp Cd (space group P6_3/mmc), ω-Ti (space group P6/mmm; LDA puts this form 24 meV per atom lower than hcp Ti) and O₂ molecules.", "Magnetism: antiferromagnetic, with no net moment. Spins are opposed in all of the Cu–Cu pairs at 3.64 Å and in none at 5.15 Å. The spins form alternating (111) layers, 2.1 Å apart. The moments within atomic spheres, whose radii are about 0.4 of each atom's shortest bond and so grow with it, are Cu ±0.49, O ±0.07 μB.", "This is the lowest state found from eight collinear starts. On the structure relaxed from parallel spins, rougher runs with fewer k-points give the states these energies in meV per Cu, by the share of Cu–Cu pairs that are opposed: this order (all at 3.64 Å), −24; 1/3 at 3.64 Å, −21; parallel, 0; 2/3 at 3.64 Å, +5.2. With the full k-points, and relaxed only where that promised a gain, this state lies 23 meV per Cu below parallel spins. This order promised next to none, so its structure is the one to which the parallel start relaxed. The list leaves out the state without moments, which lies at +32.", "Band gap (LDA): 0.19 eV, indirect. The least direct gap is 0.28 eV. That is in the zone of the magnetic cell, which is twice as large as the crystal's primitive cell and folds its bands."]}, "run_times": {"this_calculation": ["LDA single point, 7 runs: from 7 s (20 atoms, 5×5×5 k-mesh, light settings) to 36 s (40 atoms, 54 k-points, spin-polarised, light settings) on 4 vCPUs (Intel Xeon), summing to 1.8 min.", "LDA single point, 5 runs (spin-polarised): from 9 s (20 atoms, 5×5×5 k-mesh, light settings) to 16 s (40 atoms, 54 k-points, light settings) on 16 vCPUs, summing to 65 s.", "LDA relaxation (20 atoms, 6×6×6 k-mesh, spin-polarised, 5 steps): 14 s on 16 vCPUs (Intel Xeon).", "LDA single point with band energies, 2 runs (40 atoms, 256 k-points, spin-polarised): 21 s (bands at 35 k-points) and 21 s (bands at 10 k-points) on 16 vCPUs (AMD EPYC).", "Together these used 40 vCPU-minutes."]}}